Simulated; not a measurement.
{"material": "amorphous Ge₁₄Si₆Te₆₁Se₁₉", "family": "selector and phase-change alloys", "design": {"base": "Te", "second": "Si", "second_percent": 6, "third": "Se", "third_percent": 19, "fourth": "Ge", "fourth_percent": 14}, "nominal_atomic_percent": {"Ge": 14.0, "Se": 19.0, "Si": 6.0, "Te": 61.0}, "method": "One cell of this glass, which learned potentials quenched from the melt and DFT then relaxed. One cell's values scatter about the glass's. The melts were cooled under a load, which was chosen to bring six trial glasses near their measured densities. So fast a quench leaves more disorder than a real glass has, and the composition may really crystallise or unmix. VASP then calculated the cells in r²SCAN+rVV10 at one k-point, without spin. A cell counts as relaxed if no force is over 0.15 eV/Å. A learned potential proposes how the ions follow a strain or a field, and directions in which it slides are pinned. That can leave one cell's modulus a fifth too high. The moduli are Voigt's averages, an upper bound. Neighbours are counted within 0.4 Å of the sum of their covalent radii but not across four-membered rings, and their means are over the atoms. The mean bond length averages each kind of bond's median. The formation energy is from the elements' crystals and molecules, whose runs had their own cutoff and k-meshes, with no correction. The electrons' responses are plain r²SCAN's. The spectrum is of independent electrons on a finer mesh, with the empty bands raised by HSE06's shift. Tauc's line is fitted where α is 100,000 to 400,000 per cm. The index is at 1550 nm, from that spectrum alone. The index leaves out the defects' absorption, below the Tauc gap or under 0.25 eV in r²SCAN. A nearly gapless cell's index can be a fifth from the others'.", "check_against_measurements": {"summary": "Against measurements on chalcogenide films and glasses, this method's mean error, and its root-mean-square error in a change, were: density 3% low and 4% (32 cases, and 1 with no value); Young's modulus 14% low and 20% (32 cases); index 7% high and 11% (18 cases); dielectric constant κ 4% high and 24% (8 cases, and 2 with no value); Tauc gap 22% low and 29% (27 cases). Over amorphous materials of all sorts, they were 1% high and 2% for 50 bond lengths, and 1% high and 13% for 53 coordination numbers. Between like materials the Tauc gap did no better than predicting no change. There were too few cases to judge dielectric constant κ. No formation energy or thermal conductivity was compared.", "properties": {"density": {"bar": "met", "least_change_taken_as_resolved": "10%"}, "Young's modulus": {"bar": "missed, with an error in a change of 20%, against a bar of 13% and 44% for predicting no change", "least_change_taken_as_resolved": "22%"}, "refractive index": {"bar": "missed, with an error in a change of 11%, against a bar of 3.5% and 22% for predicting no change", "least_change_taken_as_resolved": "13%"}, "mean bond length": {"bar": "missed, with an error in a change of 2.7% among films, against a bar of 2% and 22% for predicting no change", "least_change_taken_as_resolved": "4%"}, "mean coordination number": {"bar": "missed, with an error in a change of 13% (15% among films), against a bar of 10% and 69% for predicting no change", "least_change_taken_as_resolved": "17%"}}, "failed": {"Tauc gap, between like materials": "an error in a change of 29%, against a bar of 9% and 24% for predicting no change"}}, "atoms_in_the_cell": {"Ge": 14, "Se": 19, "Si": 6, "Te": 61}, "density_g_per_cm3": 5.091, "youngs_modulus_gpa": 21.406, "mean_coordination": 2.56, "mean_bond_length_angstrom": 2.621, "formation_energy_ev_per_atom": -0.014, "refractive_index": 4.009, "tauc_gap_ev": 0.697, "bulk_modulus_gpa": 14.578, "shear_modulus_gpa": 8.526, "hse06_gap_between_levels_at_gamma_ev": 0.442, "failures": ["It gave no response to a field. Its gap in r²SCAN is under 0.25 eV, which is too narrow for a finite field."], "structure_from_the_learned_potential": {"cubic_cell_side_angstrom": 14.969, "positions_angstrom": {"Ge": [[2.911, 10.102, 13.457], [5.166, 8.251, 1.466], [3.472, 1.559, 13.252], [0.931, 2.969, 11.769], [9.284, 0.647, 4.762], [1.49, 14.951, 1.5], [8.04, 6.266, 9.793], [3.941, 4.798, 2.129], [1.746, 7.239, 0.614], [12.073, 1.664, 12.151], [11.139, 1.229, 14.44], [13.366, 6.461, 3.684], [6.134, 11.137, 0.625], [11.345, 8.05, 1.339]], "Se": [[3.989, 0.23, 6.796], [3.94, 2.796, 9.434], [6.701, 12.578, 7.646], [4.827, 6.729, 3.269], [4.436, 11.884, 5.05], [8.736, 1.193, 14.428], [8.05, 11.339, 4.069], [5.024, 14.298, 10.331], [11.253, 3.239, 0.835], [7.097, 1.799, 8.245], [6.979, 14.956, 4.567], [6.665, 4.616, 10.83], [8.848, 0.315, 10.691], [6.723, 13.387, 1.087], [4.218, 10.428, 1.846], [1.618, 5.097, 1.614], [13.727, 4.192, 4.245], [13.2, 6.551, 1.323], [1.583, 0.684, 12.061]], "Si": [[6.521, 11.256, 5.763], [5.961, 3.702, 8.863], [5.021, 0.947, 8.694], [4.521, 12.976, 7.051], [7.806, 13.391, 3.118], [8.981, 3.171, 0.609]], "Te": [[13.648, 3.672, 12.931], [9.563, 9.682, 7.069], [2.267, 6.332, 8.327], [3.709, 2.753, 3.729], [8.05, 5.241, 14.347], [2.795, 12.144, 8.728], [1.164, 12.617, 0.376], [13.373, 8.573, 9.198], [7.621, 3.302, 2.729], [5.83, 0.765, 12.294], [12.616, 6.362, 7.597], [5.574, 11.016, 12.99], [7.2, 8.644, 12.666], [1.613, 6.992, 11.26], [10.42, 6.839, 10.787], [14.896, 7.319, 13.604], [1.495, 10.415, 7.009], [5.528, 3.875, 0.21], [12.871, 14.424, 0.33], [9.728, 3.173, 4.569], [10.802, 5.835, 13.339], [10.169, 14.197, 2.745], [2.953, 4.099, 12.927], [8.7, 5.421, 7.45], [8.989, 10.306, 9.743], [11.041, 7.257, 4.704], [11.181, 12.206, 9.544], [3.01, 12.914, 13.303], [7.634, 9.036, 1.008], [0.484, 3.578, 9.284], [13.052, 4.888, 10.077], [0.572, 7.725, 4.479], [6.535, 8.444, 9.891], [14.419, 1.226, 6.124], [10.406, 14.809, 7.014], [13.306, 0.128, 10.337], [14.544, 12.243, 3.373], [5.921, 5.211, 6.837], [6.913, 8.848, 6.368], [14.548, 1.645, 0.956], [2.598, 9.544, 10.844], [0.199, 5.111, 6.28], [4.041, 7.36, 14.257], [14.665, 13.03, 11.486], [10.812, 11.537, 0.276], [3.02, 4.095, 6.025], [10.172, 2.592, 10.624], [12.39, 13.258, 5.088], [14.262, 13.606, 7.133], [3.375, 8.41, 6.819], [3.785, 0.963, 0.849], [9.571, 6.469, 2.457], [11.579, 10.289, 2.659], [12.672, 10.508, 7.369], [10.051, 13.466, 11.963], [12.062, 2.031, 7.406], [10.87, 8.844, 13.921], [14.724, 10.081, 13.864], [1.01, 9.235, 2.211], [1.476, 14.184, 4.01], [12.847, 10.897, 11.601]]}}, "structure_relaxed_by_dft": {"cubic_cell_side_angstrom": 15.059, "positions_angstrom": {"Ge": [[2.965, 10.149, 13.556], [5.177, 8.243, 1.371], [3.406, 1.674, 13.25], [0.827, 3.03, 11.732], [9.311, 0.585, 4.771], [1.44, 15.045, 1.494], [8.122, 6.336, 9.946], [3.887, 4.756, 1.99], [1.74, 7.274, 0.441], [12.08, 1.894, 12.208], [11.121, 1.473, 14.478], [13.668, 6.24, 3.737], [6.134, 11.201, 0.634], [11.513, 7.913, 1.5]], "Se": [[4.015, 0.157, 6.877], [4.007, 2.836, 9.377], [6.784, 12.634, 7.623], [4.719, 6.709, 3.157], [4.483, 11.881, 5.08], [8.734, 1.307, 14.563], [8.087, 11.377, 3.992], [5.104, 14.444, 10.429], [11.209, 3.402, 0.907], [7.169, 1.805, 8.259], [7.014, 14.988, 4.483], [6.724, 4.636, 10.883], [8.803, 0.417, 10.772], [6.793, 13.441, 1.031], [4.224, 10.439, 1.814], [1.589, 5.118, 1.428], [14.339, 4.019, 4.245], [13.361, 6.391, 1.399], [1.569, 0.754, 12.021]], "Si": [[6.611, 11.318, 5.741], [6.062, 3.728, 8.885], [5.088, 0.945, 8.733], [4.572, 12.985, 7.085], [7.893, 13.446, 3.059], [8.923, 3.292, 0.67]], "Te": [[13.724, 3.838, 12.948], [9.625, 9.878, 7.283], [2.555, 6.285, 8.439], [3.515, 2.713, 3.597], [8.035, 5.317, 14.418], [2.872, 12.104, 8.792], [1.205, 12.669, 0.383], [13.526, 9.099, 9.953], [7.567, 3.314, 2.797], [5.797, 0.914, 12.365], [13.471, 7.047, 7.805], [5.579, 11.138, 13.066], [7.19, 8.718, 12.817], [1.311, 7.012, 11.153], [10.491, 6.91, 10.921], [14.903, 7.45, 13.61], [1.584, 10.372, 7.069], [5.535, 3.926, 0.101], [12.893, 14.701, 0.088], [9.693, 3.131, 4.61], [10.828, 5.605, 13.368], [10.265, 14.273, 2.729], [2.878, 4.202, 12.831], [8.883, 5.469, 7.639], [8.924, 10.388, 10.001], [11.437, 6.973, 4.96], [11.059, 12.424, 9.866], [2.963, 12.995, 13.302], [7.673, 9.112, 0.947], [0.403, 3.333, 9.164], [13.071, 4.815, 9.369], [0.706, 7.663, 4.475], [6.587, 8.496, 9.966], [14.322, 1.227, 6.062], [10.362, 14.805, 7.033], [13.209, 0.177, 10.512], [14.57, 12.255, 3.399], [6.204, 5.269, 6.871], [7.161, 8.933, 6.377], [14.673, 1.681, 0.734], [2.647, 9.46, 10.942], [0.612, 5.041, 6.308], [4.069, 7.412, 14.197], [14.571, 13.254, 11.808], [10.533, 11.229, 0.482], [3.328, 4.219, 5.871], [10.162, 2.659, 10.579], [12.509, 13.195, 5.138], [14.302, 13.711, 7.222], [3.475, 8.393, 6.936], [3.736, 0.943, 0.74], [9.763, 6.478, 2.788], [11.754, 10.204, 2.775], [12.764, 10.79, 7.909], [9.929, 13.788, 12.274], [11.969, 2.01, 7.392], [10.901, 8.604, 14.144], [14.781, 10.267, 14.048], [0.984, 9.165, 2.141], [1.412, 14.28, 4.001], [12.634, 11.208, 11.994]]}}, "run_times": ["melt and quench on a learned NEP in LAMMPS, and an anneal on PET-MAD-S 1.6, 6 runs (100 atoms): 880 to 947 s each on 4 vCPUs (AMD EPYC).", "r²SCAN+rVV10 relaxation in VASP, 6 runs (100 atoms): 1,023 to 2,242 s each on 16 vCPUs (AMD EPYC, Intel Xeon).", "r²SCAN response to a field in VASP, with no result, 3 runs: 132 to 11,059 s each on 16 vCPUs (AMD EPYC, Intel Xeon).", "r²SCAN+rVV10 elastic constants in VASP, 6 runs (100 atoms): 1,090 to 1,569 s each on 16 vCPUs (AMD EPYC, Intel Xeon).", "HSE06 levels in VASP, 4 runs (100 atoms): 172 to 568 s each on 16 vCPUs (AMD EPYC).", "r²SCAN optical spectrum in VASP, 4 runs (100 atoms): 577 to 872 s each on 16 vCPUs (AMD EPYC, Intel Xeon).", "r²SCAN response to a field in VASP (100 atoms): 2,396 s on 16 vCPUs (Intel Xeon).", "r²SCAN+rVV10 force constants in VASP (100 atoms): 777 s on 16 vCPUs (AMD EPYC)."]}